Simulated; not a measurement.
{"formula": "AgCu2TaSe4", "space_group": "P-42m", "property": "point defect", "of": {"defect": "N on Se's site"}, "method": {"name": "r²SCAN+rVV10 supercell at one k-point, searched from several starting structures in PBEsol, corrected for its size, and set against HSE06's band edges", "program": "VASP 6.6.1, with our DFT code for the band edges and the permittivity, and pydefect 0.10.1 for the correction", "known_error": "Twenty-four acceptors' levels were 0.26 eV from measured ones on average, and mostly too deep; formation energies were 0.5 eV off for Schottky and Frenkel pairs, nearly all in halides, and a like calculation of neutral oxygen vacancies was 0.8 eV off."}, "notes": ["Charges from +3 to −1 were calculated, in a supercell of 48 atoms whose images lie 10.0 Å apart. There, at one mean-value k-point, away from Γ, VASP relaxed 14 defect structures with PBEsol, and then, with r²SCAN+rVV10, the best at each charge that the defect held. A relaxation stops, often at its first step in the second functional, once it is predicted to gain under 4 meV more in the first or 8 meV in the second, and that gain is counted. One that runs out of steps may have up to 50 meV left. The size correction (after Kumagai and Oba) uses a static permittivity of 6.1 to 6.7 by axis.", "N₂ is taken as no richer than at 1000 K and 1 bar, and all else is at 0 K.", "The remaining notes are on the crystal's structure and ground state.", "r²SCAN+rVV10 puts Cu's and Ag's filled d levels too high, so such a compound's gap is typically 0.6 to 1.1 eV too narrow, and can close."], "caution": "Some of these results are doubtful; see the notes after them.", "structure": {"cell": {"a": 5.651, "c": 6.056}, "sites": [["Ag", "1a", 0, 0, 0], ["Cu", "2f", 0.5, 0, 0.5], ["Ta", "1c", 0, 0, 0.5], ["Se", "4n", 0.2555, 0.2555, 0.2748]], "relaxed_in": "r²SCAN+rVV10", "starting_structure": "a calculated one, made by putting other elements into a structure from the Materials Project or the Crystallography Open Database and relaxing it with the learned potential PET-OMat"}, "values": {"host_band_gap_eV": 2.31, "stable_charges": [0, -1], "further_charges_may_be_stable": true, "transition_levels": [{"charges": "0/-1", "above_valence_band_eV": null, "below_conduction_band_eV": null}], "formation_energy_with_fermi_level_at_valence_band_top_eV": {"+1": 3.27, "0": null, "-1": 3.48}, "formation_energy_with_fermi_level_in_mid_gap_eV": 2.32, "growth_for_these_energies": {"favours_the_defect": "most", "chemical_potentials_from_elements_at_0_K_eV": {"N": -1.03, "Se": -0.37}, "in_equilibrium_with": ["elemental Ag", "N₂ gas at 1000 K and 1 bar", "solid Ag₂Se from the Materials Project"]}, "unpaired_electrons": {"0": 1, "-1": 0}}, "ground_state": {"method": "r²SCAN+rVV10", "program": "our DFT code", "energy_above_hull_meV_per_atom": 0, "magnetic_order": "none"}, "notes_on_the_results": {"notes": ["Aligned by the mean electrostatic potential, HSE06's valence-band top lies 0.43 eV below r²SCAN+rVV10's, and its conduction-band bottom 0.21 eV above r²SCAN+rVV10's, whose gap is 1.68 eV with the supercell's settings. These values leave out spin–orbit coupling, which narrows the ground state's gap by 0.03 eV. Unless it is said below, a deep level stays put while those edges move, so its depth changes by that edge's shift.", "It isn't clear whether one of its orbitals shifts with a band edge from r²SCAN to HSE06, which leaves its acceptor level (between 0.37 and 0.79 eV above the valence-band top) unsettled.", "At a charge of −1, it has 1 Ta at 1.87 Å, 2 Cu at 2.01 Å and 1 Ag at 2.30 Å, where Se had 2 Cu at 2.42 Å, 1 Ta at 2.46 Å and 1 Ag at 2.63 Å, and lies 0.6 Å off the site. At a charge of 0, with one unpaired electron and 42% of the atoms' spin on two Cu, one N and one Se, it has 1 Ta at 1.88 Å, 2 Cu at 1.98 Å and 1 Ag at 2.30 Å, where Se had 2 Cu at 2.42 Å, 1 Ta at 2.46 Å and 1 Ag at 2.63 Å, and lies 0.7 Å off the site.", "At a charge of 0 the defect can capture an electron from the conduction-band bottom, which frees 1.52 eV. Its luminescence isn't settled, since its level (0/−1) turns on whether one of its orbitals moves with a band edge, which is in doubt, so these numbers are only for information. The atoms then move, by 1.9 amu^½ Å in mass-weighted distance, and give 0.06 eV to phonons, so the emission peaks at 1.46 eV. They relax too little within the cell for the phonons' energy to be told from noise, but by a classical estimate the band is 0.13 eV wide at half its height at 300 K. As it came, that energy is 31 meV, for a Huang–Rhys factor of 2.0, which is only for information. The two states' parabolas cross 8.5 eV up, which is the classical barrier to capture without light. Any error in HSE06's gap passes into these energies.", "These further numbers aren't settled. At a charge of 0 the search for a trapped hole found one that is bound by 0.67 eV, but only 21% of it lies on its leading atom. The distortion that traps the hole costs 0.07 eV, so that its light would peak at 1.57 eV.", "These numbers aren't settled, and are only for information. With the Fermi level at the valence-band top, the formation energy came out at 2.68 eV at a charge of 0. Counted from the valence-band top, the runs put the level (0/−1) at 0.79 eV.", "With the Fermi level at the valence-band top, the formation energy is 4.88 eV at a charge of +3. By these runs that charge is never stable, and in a larger cell the defect may not keep it.", "At a charge of +1, where it isn't stable, the last carriers may be the band's own, which only so small a cell holds near the defect. Only the nearest neighbours are listed, so longer bonds may be left out."]}, "run_times": {"this_property": ["Our DFT code, r²SCAN single point, 2 runs (8 atoms): 6 s (48 k-points) and 15 s (192 k-points) on 4 vCPUs (AMD EPYC).", "Our DFT code, r²SCAN single point with band energies, 2 runs (8 atoms, 48 k-points): 6 s (bands at 13 k-points) and 16 s (bands at 41 k-points) on 4 vCPUs (AMD EPYC).", "Our DFT code, HSE06 single point with band energies (8 atoms, 54 k-points, bands at 8 k-points): 92 s on 16 vCPUs (Intel Xeon).", "Our DFT code, r²SCAN single point with band energies (8 atoms, 5×5×5 k-mesh, bands at 4 k-points): 7 s on 4 vCPUs (AMD EPYC).", "Our DFT code, r²SCAN DFPT Γ-point phonons, permittivity and Born charges with their ground state (8 atoms, 5×5×5 k-mesh, further k-points of its own for the field's response): 52 s on 16 vCPUs (Intel Xeon).", "pydefect, finite-size charge corrections, 23 runs: 2 s each on 4 vCPUs (AMD EPYC), summing to 46 s.", "Its runs, timed or not, include those on the perfect crystal, and any on an element, but not those behind its hull of competing phases."]}}